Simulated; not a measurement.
{"formula": "Gd2GeO5", "space_group": "C2/c", "property": "refractive index and optical absorption", "method": {"name": "r²SCAN by independent particles, moved to HSE06's gap, without excitons, local fields, phonons or spin–orbit coupling", "program": "dft", "known_error": "We have no test on magnets, and in our tests on 54 other crystals with direct gaps over 1.2 eV, it missed the refractive index measured below the gap by 3% on average."}, "notes": ["In a magnet one shift for all transitions is crude, and those within an ion's own shell, which colour many such crystals, are missing. r²SCAN misplaces the f levels of Gd, so the transitions from or to them are unreliable.", "The remaining notes are on the crystal's structure and ground state.", "The gap in r²SCAN is typically 20 to 30% too narrow, by our tests.", "r²SCAN can choose the wrong magnetic order, or give one to a crystal that really has none."], "structure": {"cell": {"a": 15.022, "b": 6.914, "c": 10.613, "beta": 121.88}, "sites": [["Gd", "8f", 0.0351, 0.2434, 0.4636], ["Gd", "8f", 0.1381, 0.1296, 0.8358], ["Ge", "8f", 0.1839, 0.4064, 0.3095], ["O", "8f", 0.0171, 0.0965, 0.8978], ["O", "8f", 0.0848, 0.4987, 0.6388], ["O", "8f", 0.1163, 0.2036, 0.3199], ["O", "8f", 0.198, 0.1513, 0.674], ["O", "8f", 0.203, 0.4299, 0.9473]], "relaxed_in": "r²SCAN", "starting_structure": "a calculated one from the Open Quantum Materials Database"}, "values": {"refractive_index_at_long_wavelengths": 1.86, "electronic_permittivity": 3.46, "refractive_index_at_589_nm": 1.89, "refractive_index_at_589_nm_by_polarisation": {"along b": 1.87, "at 58° from a": 1.89, "at 27° from c": 1.9}, "birefringence_at_long_wavelengths": 0.022, "birefringence_at_589_nm": 0.023, "abbe_number": 47, "onset_of_direct_absorption_at_1_per_μm_eV": 5.93, "onset_above_band_gap_eV": 0.25, "onset_of_direct_absorption_at_10_per_μm_eV": 6.33, "direct_absorption_at_589_nm_per_μm": 0, "efficiency_of_an_ideal_solar_cell_0.5_μm_thick_by_direct_absorption_percent": 0.0}, "measured": ["Measured on Gd2GeO5 (P21/c): refractive index 1.941."], "ground_state": {"method": "r²SCAN", "program": "dft", "energy_above_hull_meV_per_atom": 0, "magnetic_order": "antiferromagnetic"}, "notes_on_the_results": {"notes": ["Every transition is moved up by 1.16 eV, which makes the least direct gap 5.68 eV, as in HSE06. That is also its band gap.", "The transition across r²SCAN's least direct gap, at Γ, is weak: its Kane energy 2|p|²/m is 0.53 eV, as a mean over polarisations. The first transition at that point whose mean Kane energy is 1 eV or more lies 0.25 eV higher.", "Some polarisation reaches 1 per μm at 5.75 eV, and at 6.08 eV all of them do, a spread of 0.33 eV. The first polarisation lies at 11° from c and the last at 19° from a, 50° apart.", "Up to 13 eV, the mean ε₂, smoothed, has peaks of 4.3 at 9.8 eV and 4.4 at 11.5 eV.", "The onsets share the error of HSE06's gap. In our tests on crystals other than halides to which it gave 4 to 6 eV, HSE06 missed 14 measured band gaps by 0.4 eV on average, nearly always too narrow, and 28 edges of absorption by as much, either way."]}, "run_times": {"this_property": ["HSE06 single point with band energies (32 atoms, 12 k-points, bands at 5 k-points, spin-polarised): 3.2 min on 16 vCPUs (AMD EPYC).", "r²SCAN single point with independent-particle optics, 2 runs (32 atoms, 100 k-points, spin-polarised): 4.1 min (1 k-point for the optics, 158 empty bands) and 40 min (195 empty bands) on 16 vCPUs (AMD EPYC).", "Together these used 13 vCPU-hours."]}}